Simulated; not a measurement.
{"formula": "SrCuGaF6", "space_group": "C2", "property": "refractive index and optical absorption", "method": {"name": "r²SCAN by independent particles, moved to HSE06's gap, without excitons, local fields, phonons or spin–orbit coupling", "program": "dft", "known_error": "In our tests on 54 crystals with direct gaps over 1.2 eV, it missed the refractive index measured below the gap by 3% on average, while Abbe numbers were about a quarter too high, and absorption near the edge was often only half the measured."}, "notes": ["The onsets share the error of HSE06's gap. In our tests on 80 compounds of Cu or Ag, HSE06 missed the measured gap by 0.35 eV on average, and was usually too narrow.", "The remaining notes are on the crystal's structure and ground state.", "r²SCAN puts Cu's and Ag's filled d levels too high, so such a compound's gap is typically 1 to 2 eV too narrow, and can close."], "caution": "Some of these results are doubtful; see the notes after them.", "structure": {"cell": {"a": 5.4, "b": 9.529, "c": 5.029, "beta": 92.37}, "sites": [["Sr", "2a", 0, 0, 0], ["Cu", "2b", 0, 0.3343, 0.5], ["Ga", "2b", 0, 0.673, 0.5], ["F", "4c", 0.1687, 0.5364, 0.3066], ["F", "4c", 0.1676, 0.8202, 0.3128], ["F", "4c", 0.24, 0.1802, 0.2406]], "relaxed_in": "r²SCAN", "starting_structure": "a calculated one from the Alexandria database"}, "values": {"refractive_index_at_long_wavelengths": 1.49, "electronic_permittivity": 2.21, "refractive_index_at_589_nm": 1.5, "refractive_index_at_589_nm_by_polarisation": {"at 35° from a": 1.48, "at 32° from c": 1.51, "along b": 1.52}, "birefringence_at_long_wavelengths": 0.031, "birefringence_at_589_nm": 0.041, "abbe_number": 36, "onset_of_direct_absorption_at_1_per_μm_eV": 3.29, "onset_above_band_gap_eV": 0.31, "onset_of_direct_absorption_at_10_per_μm_eV": 7.04, "direct_absorption_at_589_nm_per_μm": 0, "efficiency_of_an_ideal_solar_cell_0.5_μm_thick_by_direct_absorption_percent": 2.1}, "ground_state": {"method": "r²SCAN", "program": "dft", "energy_above_hull_meV_per_atom": 119, "magnetic_order": "none"}, "notes_on_the_results": {"notes": ["Every transition is moved up by 1.71 eV, which makes the least direct gap 3.07 eV, as in HSE06. The band gap in HSE06 is 2.98 eV, and without phonons nothing is absorbed between the two.", "The transition across r²SCAN's least direct gap, at Γ, is forbidden or nearly so: its Kane energy 2|p|²/m is under 0.01 eV. No transition at that point up to 3.0 eV higher has a mean Kane energy of 1 eV.", "Some polarisation reaches 1 per μm at 3.21 eV, and at 4.63 eV all of them do, a spread of 1.42 eV. The first polarisation lies along b and the last at 32° from a, 90° apart.", "Up to 10 eV, the mean ε₂, smoothed by 0.1 eV, has a peak of 0.46 at 7.7 eV.", "Sunlight (AM1.5G) offers 2.0 mA/cm² above the band gap of 2.98 eV, of which a film 500 nm thick on a mirror, with no reflection at its front, absorbs 0.9 by direct transitions. With only the radiative loss of a perfect absorber with that gap, a film's efficiency would be 2.1%. That is as uncertain as the absorption near the edge.", "The shift exceeds the gap that it corrects, so the strength of the absorption near the edge is uncertain."]}, "run_times": {"this_property": ["HSE06 single point with band energies (9 atoms, 135 k-points, bands at 5 k-points): 28 s on 16 vCPUs (AMD EPYC).", "r²SCAN single point with independent-particle optics (9 atoms, 120 k-points, 60-point k-mesh for the optics, 76 bands, k·p interpolation between the k-points): 34 s on 4 vCPUs (AMD EPYC).", "r²SCAN single point with independent-particle optics (9 atoms, 120 k-points, 1 k-point for the optics, 18 empty bands): 19 s on 4 vCPUs (AMD EPYC).", "Together these used 11 vCPU-minutes."]}}